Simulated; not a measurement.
{"formula": "ZrTi3Sb2P2", "space_group": "P3m1", "property": "Bader charges", "method": {"name": "r²SCAN, with Bader's analysis of the density", "program": "our DFT code", "known_error": "In our tests on over 100 crystals, our DFT code's and VASP's mean charges of an element differed by 0.01 e in the median, and by about 0.3 e at most, in perchlorates, where our DFT code's match a calculation with all the electrons."}, "notes": ["Sites are numbered by element in the order of the structure's list, and are given only where an element's atoms differ by 0.05 e or more.", "A Bader charge is not an oxidation state: in a salt it's usually smaller, and in an alloy it also counts how the atoms share the space.", "Our own script averages the atoms' charges, and gives any maximum of the density on a bond between two like atoms of a non-metal or metalloid to those atoms.", "Electrons between the atoms, as in an electride, count as an atom's unless the density has a maximum there.", "The values leave out spin–orbit coupling."], "structure": {"cell": {"a": 3.693, "c": 12.753}, "sites": [["Zr", "1a", 0, 0, 0], ["Ti", "1a", 0, 0, 0.3041], ["Ti", "1b", "1/3", "2/3", 0.4995], ["Ti", "1b", "1/3", "2/3", 0.7904], ["Sb", "1a", 0, 0, 0.6449], ["Sb", "1b", "1/3", "2/3", 0.1601], ["P", "1c", "2/3", "1/3", 0.4019], ["P", "1c", "2/3", "1/3", 0.8859]], "relaxed_in": "r²SCAN", "starting_structure": "a calculated one from the Open Quantum Materials Database"}, "values": {"mean_charges_e": {"Zr": 1.56, "Ti": 1.4, "Sb": -1.11, "P": -1.78}, "charges_of_unlike_sites_e": {"Sb1": -1.06, "Sb2": -1.15, "P1": -1.75, "P2": -1.82}, "mean_basin_volumes_Å3": {"Zr": 14.5, "Ti": 10.6, "Sb": 29.5, "P": 22.7}}, "ground_state": {"method": "r²SCAN", "program": "our DFT code", "energy_above_hull_meV_per_atom": 9, "magnetic_order": "none"}, "run_times": {"this_property": ["Our DFT code, r²SCAN single point with Bader charges (8 atoms, 676 k-points): 30 s on 4 vCPUs (AMD EPYC)."]}}